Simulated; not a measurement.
{"formula": "KLiSe", "space_group": "P4/nmm", "property": "effective masses", "method": {"name": "r²SCAN without spin–orbit coupling or phonons, as the bare bands' conductivity masses, averaged over each edge's carriers at 300 K", "program": "The DFT code and BoltzTraP2 26.3.1", "known_error": "In our tests against HSE06 with spin–orbit coupling, r²SCAN's mean masses were 8% off for the electrons of 12 semiconductors and 13% off for the holes of nine, which were mostly too light."}, "notes": ["A carrier's mass is the harmonic mean over directions.", "The distance to the next band is the least at one k-point, among the states within 0.1 eV of the edge.", "Spin–orbit coupling splits a degenerate valence top, and can make the holes' density-of-states mass lighter.", "Values are capped at 50 mₑ. A heavier mass is only rough, and the interpolation's noise can make it far too light.", "The remaining notes are on the crystal's structure and ground state.", "The gap in r²SCAN is typically 20 to 30% too narrow, by our tests."], "caution": "The crystal's structure or ground state is in some doubt; see the notes after the results.", "values": {"electron_mass_mₑ": 0.31, "electron_masses_by_direction_mₑ": {"in the ab plane": 0.33, "along c": 0.28}, "electron_density_of_states_mass_mₑ": 0.3, "effective_density_of_conduction_states_at_300_K_per_cm3": 4.2e+18, "conduction_bottom_at": "Γ", "distance_to_the_next_conduction_band_eV": 1.02, "hole_mass_mₑ": 1.4, "hole_masses_by_direction_mₑ": {"in the ab plane": 0.94, "along c": "over 50"}, "hole_density_of_states_mass_mₑ": 4.4, "effective_density_of_valence_states_at_300_K_per_cm3": 2.3e+20, "valence_top_at": "Z", "distance_to_the_next_valence_band_eV": 0.0}, "structure": {"origin_choice": 2, "cell": {"a": 4.498, "c": 7.227}, "sites": [["K", "2c", 0.25, 0.25, 0.3387], ["Li", "2a", 0.75, 0.25, 0], ["Se", "2c", 0.25, 0.25, 0.8076]], "relaxed_in": "r²SCAN", "starting_structure": "a measured one from the Crystallography Open Database"}, "ground_state": {"method": "r²SCAN", "program": "dft", "energy_above_hull_meV_per_atom": 0, "magnetic_order": "none"}, "notes_on_the_results": {"notes": ["Holes, whose edge lies at Z: 0.94 mₑ in the ab plane and 58 along c, with a harmonic mean of 1.40. Their density-of-states mass, with all bands and valleys, is 4.44 mₑ. Two bands meet at the edge.", "The remaining notes are on the crystal's structure and ground state.", "Learned potentials relaxed some other structures of this formula and put them higher, and DFT didn't calculate them, so one may still be lower."]}, "run_times": {"this_property": ["r²SCAN single point with band energies, 5 runs (6 atoms, 64 k-points): from 5 s (bands at 1 k-point) to 11 s (bands at 251 k-points) on 4 vCPUs (AMD EPYC), summing to 43 s.", "r²SCAN single point with band energies, 2 runs (6 atoms, 64 k-points, bands at 320 k-points): 5 to 7 s each on 16 vCPUs (AMD EPYC).", "BoltzTraP2, band interpolation and Boltzmann transport (6 atoms, 4 bands, 606 irreducible k-points): 27 s on 4 vCPUs (AMD EPYC).", "Together these used 7.9 vCPU-minutes."]}}